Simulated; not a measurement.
{"formula": "Sn3F8", "space_group": "P2_1/c", "property": "relaxed structure and formation energy", "method": {"name": "r²SCAN+rVV10", "program": "dft", "known_error": "On layered crystals in our tests, it missed measured formation enthalpies by 0.08 eV per atom and volumes by 1.9% on average; but in 131 F-rich crystals, r²SCAN+rVV10, mostly without a U, made every volume smaller than the measured one, by 6% on average. Its competing phases and elements may have used any of our builds. Put on one zero, their energies agreed within 0.13 meV per atom in nine of ten, but about one magnetic run in fifty ended in another state."}, "notes": ["A learned potential took the relaxation's first steps, and DFT finished it. No distortion of lower symmetry was looked for, except any that an order of spins or orbitals brings, so the crystal may be unstable against one.", "The values with spin–orbit coupling rest on a further run, with no atom moved. All the others leave it out.", "The hull is built from a list of measured and predicted phases of these elements, in the same method. Most of those were relaxed by a learned potential and then loosely by DFT, which in a few left the potential's cell as it was.", "A label such as Sn1 counts that element's sites, in the structure's order.", "The formation energy is relative to grey Sn and F₂ molecules.", "Our list of phases has no other structure of this formula, so none was compared.", "The gap of a halide in r²SCAN+rVV10 is typically 25 to 35% too narrow, by our tests."], "structure": {"cell": {"a": 5.044, "b": 5.278, "c": 13.371, "beta": 112.07}, "sites": [["Sn", "2a", 0, 0, 0], ["Sn", "4e", 0.3165, 0.0501, 0.3326], ["F", "4e", 0.086, 0.1115, 0.753], ["F", "4e", 0.1114, 0.1813, 0.4458], ["F", "4e", 0.2696, 0.6917, 0.4551], ["F", "4e", 0.3052, 0.0408, 0.1441]], "relaxed_in": "r²SCAN+rVV10", "before_relaxation": {"source": "a calculated one from the Materials Project", "space_group": "P2_1/c", "cell": {"a": 5.148, "b": 5.314, "c": 13.439, "beta": 112.37}, "sites": [["Sn", "2a", 0, 0, 0], ["Sn", "4e", 0.3121, 0.0495, 0.3325], ["F", "4e", 0.086, 0.1119, 0.7534], ["F", "4e", 0.1158, 0.1842, 0.4469], ["F", "4e", 0.2655, 0.6938, 0.4564], ["F", "4e", 0.3003, 0.0386, 0.1452]]}}, "values": {"formation_energy_eV_per_atom": -2.616, "energy_above_hull_meV_per_atom": 0, "cohesive_energy_eV_per_atom": 4.21, "band_gap_eV": 3.76, "gap_is_direct": false, "least_direct_gap_eV": 3.91, "density_g_per_cm3": 5.12, "volume_Å3_per_atom": 15.0, "magnetic_order": "none", "formation_energy_with_spin_orbit_eV_per_atom": -2.607, "band_gap_with_spin_orbit_eV": 3.75, "least_direct_gap_with_spin_orbit_eV": 3.9, "dimensions_of_bonding": 2, "is_polar": false, "nearest_neighbours_Å": {"Sn–F": 1.96}, "neighbours": {"Sn1": "6 F (2 at 1.96, 2 at 1.98 and 2 at 1.99 Å) [SnF₆ octahedron]", "Sn2": "5 F at 2.10 to 2.57 Å", "F1": "2 Sn at 2.10 and 2.18 Å (146° apart)", "F2": "2 Sn at 1.99 and 2.24 Å (140° apart)", "F3": "2 Sn at 1.96 and 2.57 Å (145° apart)", "F4": "2 Sn at 1.98 and 2.50 Å (134° apart)"}, "shortest_distances_of_other_pairs_Å": {"Sn–Sn": 3.99}, "lowest_mixture_of_other_formulas": [{"formula": "Sn5F12", "space_group": "P2_1/c", "share_of_atoms": 0.515, "formation_energy_eV_per_atom": -2.546, "structure_is_by_analogy": true}, {"formula": "SnF3", "space_group": "C2/c", "share_of_atoms": 0.485, "formation_energy_eV_per_atom": -2.645, "structure_is_by_analogy": true}], "energy_above_that_mixture_meV_per_atom": -22}, "notes_on_the_results": {"notes": ["Through its 6 F, Sn1 shares corners with 6 Sn (Sn–F–Sn 134 to 145°). Through its 5 F, Sn2 shares corners with 5 Sn (Sn–F–Sn 134 to 146°).", "The strongest bonds, judged by their lengths, form layers, and the shortest contact between those is F–F at 2.97 Å.", "The relaxed crystal is itself among the listed phases, one from the Materials Project, and the Materials Project or the COD lists a sample in its space group.", "No moments survive from a start with parallel spins.", "The band gap is indirect, from a point near k = (0.25, 0, −0.69) to a point near k = (0, 0.33, 0). The least direct gap lies at a point near k = (0, 0.25, 0). Here k is in the reciprocal axes of the conventional cell."]}, "run_times": {"relaxation_and_ground_state": ["r²SCAN+rVV10 single point (22 atoms, 32 k-points, spin-polarised): 7 s on 16 vCPUs (AMD EPYC).", "r²SCAN+rVV10 single point (22 atoms, 18 k-points): 10 s on 4 vCPUs (AMD EPYC).", "r²SCAN+rVV10 relaxation, 2 runs (22 atoms): 12 s (120 k-points, 2 steps) and 16 s (32 k-points, 12 steps) on 16 vCPUs (AMD EPYC).", "r²SCAN+rVV10 single point with band energies, 2 runs (22 atoms, 32 k-points): 7 s (bands at 21 k-points) and 10 s (bands at 90 k-points) on 16 vCPUs (AMD EPYC).", "r²SCAN+rVV10+SOC single point with band energies (22 atoms, 18 k-points, bands at 16 k-points): 17 s on 16 vCPUs (AMD EPYC).", "Together these used 19 vCPU-minutes."]}}